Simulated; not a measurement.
{"material": "amorphous Hf₀.₈Nb₀.₂O₁.₈N₀.₂ on 4H-SiC", "family": "amorphous insulators on GaN and silicon carbide", "design": {"channel": "4H-SiC", "host": "Hf", "guest": "Nb", "share": 0.2, "nitrogen": 0.1}, "what": "band alignment of amorphous Hf₀.₈Nb₀.₂O₁.₈N₀.₂ on 4H-SiC(0001)", "method": "The line-up is the mean of 10 stacks in r²SCAN, and the insulator's edges are the median of 6 vibrating cells in dielectric-dependent PBE0. All were quenched with the learned potential PET-MAD. The channel's edges are HSE06's, with spin–orbit coupling. The code is our DFT code, but for the channel's lattice and spin–orbit shift and the permittivity, which are VASP's. The interfaces are abrupt, with no interlayer. A stack has a gap if r²SCAN gives it over 0.3 eV at its one k-point. The others are averaged in, and the barriers are unsound if they are the majority. The optical permittivity is from r²SCAN in VASP.", "check_against_measurements": {"summary": "Barriers for holes were compared with 18 photoemission values from three groups, mostly of simple oxides on GaN. A change of insulator within one group's values was 0.63 eV off, against 1.03 eV for predicting no change, but among the metal oxides alone it was hardly better than predicting no change. Barriers for electrons failed the same check (1.6 eV off, no better than no change), and oxynitrides, the interface's own dipole and the other properties are unchecked.", "properties": {"barrier for holes": {"bar": "missed, with an error in a change of 0.63 eV, where 0.5 was allowed and predicting no change gives 1.03", "least_change_taken_as_resolved": "0.65 eV"}}, "failed": {"barrier for electrons": "an error in a change of 1.63 eV, against a bar of 0.50 and 1.60 for predicting no change"}}, "known_limit": "Against 12 measured cases on GaN and SiC, ten of this method's conduction edges were within about 0.8 eV, as often high as low. MgO's was about 3 eV too low, and that of an oxide of Al and Ti 1.5 eV too high. So a change in the barrier for electrons between insulators was no better than predicting none.", "caveats": ["By our own rule, a cell is partly crystallised if its cations' strongest Bragg peak is over half a perfect crystal's. Glassy ones have 0.15 to 0.4 of it, and some lie between.", "The hybrid's gaps of these glasses can miss those of real films by about 2 eV either way. Silica's is 9.9 eV against a measured 8.9 (Afanas'ev and Stesmans, 2000), and MgO's barriers on GaN are 2.3 eV for holes and 0.1 for electrons, against a measured 1.2 and 2.8 (Supardan and colleagues, 2019)."], "against_photoemission": "This very pair wasn't compared. In the check's HfO₂ on 4H-SiC, the insulator's conduction edge over the channel's valence edge is 0.23 eV above one group's measured value, and the barrier for holes is 0.57 eV above one group's measured value. Nitrogen moves the valence edge, and this design may miss by another amount.", "percent_of_stacks_with_a_gap": 100.0, "channel_gap_ev": 3.137, "values": {"electron_barrier_ev": 0.105, "hole_barrier_ev": 1.66, "insulator_gap_ev": 4.902, "density_g_cm3": 7.946, "optical_permittivity": 4.475}, "standard_errors_of_sampling": {"electron_barrier_ev": 0.11, "hole_barrier_ev": 0.111, "insulator_gap_ev": 0.181, "density_g_cm3": 0.162, "optical_permittivity": 0.126}, "partly_crystallised_but_counted_with_the_rest": {"stacks": "0 of 10", "cells_of_the_glass": "0 of 6"}, "definitions": "The barrier for holes is the channel's valence edge less the insulator's, and that for electrons is the insulator's conduction edge less the channel's. By our own rule, the glass's valence edge passes over one filled level for every 20 anions, which in oxides usually puts it 0.2 to 0.7 eV under the highest, and with nitrogen can put it further. Its conduction edge passes over up to as many empty levels that are spread over fewer than ten atoms.", "run_times": ["r²SCAN and HSE06 on the channel's crystal in our DFT code (8 atoms): 8 s on 16 vCPUs (Intel Xeon).", "melt, quench and vibrations of the glass with PET-MAD, 6 runs (105 atoms): 1,844 to 2,011 s each on 4 vCPUs (AMD EPYC).", "r²SCAN relaxation of the glass in our DFT code, 6 runs (105 atoms): 207 to 831 s each on 16 vCPUs (AMD EPYC, Intel Xeon).", "levels of the glass in our DFT code, once with HSE06 and twice with dielectric-dependent PBE0, 6 runs (105 atoms): 515 to 968 s each on 16 vCPUs (AMD EPYC, Intel Xeon).", "melt and quench of the insulator on the channel with PET-MAD, 10 runs (269 atoms): 664 to 19,338 s each on 16 vCPUs (AMD EPYC, Intel Xeon).", "r²SCAN relaxation of the stack in our DFT code, 10 runs (365 atoms): 257 to 823 s each on 16 vCPUs (AMD EPYC, Intel Xeon)."]}